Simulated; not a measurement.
{"formula": "MgAl10O16", "space_group": "R3m", "property": "Bader charges", "method": {"name": "r²SCAN, with Bader's analysis of the density", "program": "our DFT code", "known_error": "In our tests on over 100 crystals, our DFT code's and VASP's mean charges of an element differed by 0.01 e in the median, and by about 0.3 e at most, in perchlorates, where our DFT code's match a calculation with all the electrons."}, "notes": ["A Bader charge is not an oxidation state: in a salt it's usually smaller, and in an alloy it also counts how the atoms share the space.", "Our own script averages the atoms' charges, and gives any maximum of the density on a bond between two like atoms of a non-metal or metalloid to those atoms.", "The remaining notes are on the crystal's structure and ground state.", "The gap in r²SCAN is typically 20 to 30% too narrow, by our tests."], "structure": {"cell": {"a": 5.659, "c": 27.115}, "sites": [["Mg", "3a", 0, 0, 0.0002], ["Al", "3a", 0, 0, 0.1186], ["Al", "3a", 0, 0, 0.3121], ["Al", "3a", 0, 0, 0.5], ["Al", "3a", 0, 0, 0.6207], ["Al", "9b", 0.1613, 0.8387, 0.8894], ["Al", "9b", 0.168, 0.832, 0.3964], ["O", "3a", 0, 0, 0.1873], ["O", "3a", 0, 0, 0.4343], ["O", "3a", 0, 0, 0.6873], ["O", "3a", 0, 0, 0.9275], ["O", "9b", 0.1542, 0.8458, 0.2675], ["O", "9b", 0.1654, 0.8346, 0.7625], ["O", "9b", 0.1659, 0.8341, 0.5236], ["O", "9b", 0.1871, 0.8129, 0.0214]], "relaxed_in": "r²SCAN", "starting_structure": "a calculated one from the Materials Project"}, "values": {"mean_charges_e": {"Mg": 1.75, "Al": 2.58, "O": -1.72}, "mean_basin_volumes_Å3": {"Mg": 4.9, "Al": 3.3, "O": 13.3}}, "ground_state": {"method": "r²SCAN", "program": "our DFT code", "energy_above_hull_meV_per_atom": 30, "magnetic_order": "none"}, "run_times": {"this_property": ["Our DFT code, r²SCAN single point with Bader charges (27 atoms, 196 k-points): 9 s on 16 vCPUs (AMD EPYC)."]}}